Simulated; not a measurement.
{"formula": "Ba2Cu2Cd2S5", "space_group": "C2/m", "property": "phonon spectrum", "method": {"name": "harmonic phonons by finite displacements in r²SCAN", "program": "The DFT code for the forces and phonopy 4.13 for the interpolation, with our own scripts for the force constants and sums", "known_error": "In our tests of r²SCAN on insulators without moments, the highest optical frequency at Γ, without any longitudinal shift, was typically 1.3% from the measured one (91 crystals) and the entropy at 298 K 1.2% (62), with nine in ten within about 6 and 4%, but one soft polar mode was 30% too low."}, "notes": ["The force constants are from frozen waves at 6 distinct wavevectors, on a superlattice that is at least 8 Å across.", "The LO–TO splitting is from Born charges and ε∞ found by perturbation theory with r²SCAN.", "The optical frequencies at Γ are without the shift of the longitudinal modes.", "On a superlattice under 10 Å across the displacements may be off by 5% or more, since it has few of the long waves on which they rest.", "The sums over the modes are given whether or not the crystal survives to each temperature, and leave out anharmonicity and thermal expansion.", "An instability between the calculated wavevectors could be missed, as could a weak one to a uniform strain.", "The Debye temperature is that of a Debye spectrum with the same mean frequency, and can lie far from the usual one, which rests on the sound waves.", "The dispersion's lines are in the reciprocal axes of the conventional cell, and run from Γ up to the wave that doubles the primitive cell. A point with * is interpolated, which is least sure for the lowest branches, and can make a real mode imaginary. At ζ = 0 the longitudinal modes have their shift for that direction. On a superlattice under 10 Å across, a low mode with * can be off by half or more, as one was in our test of HfVGe.", "Wavevectors q are in the reciprocal axes of the conventional cell.", "The remaining notes are on the crystal's structure and ground state.", "r²SCAN puts Cu's and Ag's filled d levels too high, so such a compound's gap is typically 0.6 to 1.1 eV too narrow, and can close."], "structure": {"cell": {"a": 14.717, "b": 4.102, "c": 9.204, "beta": 113.58}, "sites": [["Ba", "4i", 0.3298, 0, 0.8038], ["Cu", "4i", 0.3759, 0, 0.4533], ["Cd", "4i", 0.0503, 0, 0.7572], ["S", "2a", 0, 0, 0], ["S", "4i", 0.1285, 0, 0.4409], ["S", "4i", 0.3369, 0, 0.1852]], "relaxed_in": "r²SCAN", "starting_structure": "a calculated one from the Open Quantum Materials Database"}, "values": {"has_imaginary_modes": false, "highest_frequency_cm-1": 306, "optical_frequencies_at_gamma_cm-1": [41, 47, 52, 55, 61, 67, 75, 79, 80, 83, 88, 90, 102, 108, 121, 154, 182, 188, 208, 210, 230, 230, 231, 242, 249, 272, 281, 283, 285, 300], "highest_longitudinal_frequency_at_gamma_cm-1": 306, "frequencies_at_zone_boundary_cm-1": {"q = (0, 0, 1/2)": [33, 34, 34, 37, 44, 58, 60, 60, 64, 71, 77, 81, 84, 86, 87, 99, 108, 128, 154, 182, 198, 202, 231, 234, 236, 237, 243, 257, 278, 281, 283, 285, 306], "q = (1, 0, 0)": [34, 43, 43, 46, 51, 55, 56, 62, 65, 66, 76, 78, 84, 86, 95, 99, 102, 114, 154, 188, 201, 201, 213, 233, 236, 238, 246, 264, 278, 278, 279, 288, 302], "q = (1, 0, 1/2)": [37, 42, 50, 52, 52, 54, 57, 60, 63, 71, 73, 79, 85, 89, 90, 99, 104, 111, 154, 185, 199, 206, 230, 233, 239, 241, 245, 254, 262, 279, 286, 288, 305], "q = (1/2, 1/2, 0)": [39, 60, 60, 64, 72, 74, 75, 75, 79, 80, 83, 93, 93, 99, 108, 116, 118, 128, 184, 188, 210, 220, 227, 229, 236, 243, 244, 260, 275, 296, 301, 304, 306], "q = (1/2, 1/2, 1/2)": [45, 60, 60, 67, 68, 71, 74, 77, 78, 80, 85, 92, 95, 99, 108, 110, 122, 131, 185, 190, 210, 219, 224, 227, 228, 241, 243, 264, 289, 292, 298, 303, 304]}, "dispersion_cm-1": {"(ζ, 0, 0)": {"ζ = 0": [0, 0, 0, 41, 47, 52, 55, 61, 67, 75, 79, 80, 83, 88, 93, 101, 115, 121, 154, 185, 194, 208, 220, 230, 231, 242, 249, 260, 281, 281, 283, 285, 302], "ζ = 1/2*": [21, 28, 39, 46, 50, 51, 55, 59, 63, 70, 75, 81, 82, 89, 94, 98, 109, 120, 154, 187, 195, 206, 216, 233, 233, 241, 247, 262, 279, 280, 280, 287, 302], "ζ = 1": [34, 43, 43, 46, 51, 55, 56, 62, 65, 66, 76, 78, 84, 86, 95, 99, 102, 114, 154, 188, 201, 201, 213, 233, 236, 238, 246, 264, 278, 278, 279, 288, 302]}, "(0, ζ, 0)": {"ζ = 0": [0, 0, 0, 41, 47, 52, 55, 61, 67, 76, 79, 80, 83, 88, 90, 101, 108, 121, 166, 182, 188, 208, 210, 230, 230, 242, 249, 271, 272, 281, 283, 297, 300], "ζ = 1/2*": [39, 60, 60, 65, 69, 73, 76, 76, 77, 80, 86, 90, 97, 97, 109, 116, 119, 127, 185, 189, 210, 220, 226, 229, 236, 243, 244, 260, 275, 296, 300, 305, 305], "ζ = 1": [34, 43, 43, 46, 51, 55, 56, 62, 65, 66, 76, 78, 84, 86, 95, 99, 102, 114, 154, 188, 201, 201, 213, 233, 236, 238, 246, 264, 278, 278, 279, 288, 302]}, "(0, 0, ζ)": {"ζ = 0": [0, 0, 0, 41, 50, 52, 55, 61, 67, 75, 79, 80, 87, 88, 101, 104, 108, 121, 154, 183, 200, 208, 225, 230, 231, 242, 249, 260, 278, 281, 283, 285, 303], "ζ = 1/4*": [17, 19, 36, 41, 47, 47, 57, 60, 68, 72, 77, 82, 83, 88, 97, 101, 107, 125, 154, 183, 198, 204, 230, 231, 232, 240, 246, 259, 277, 283, 283, 285, 304], "ζ = 1/2": [33, 34, 34, 37, 44, 58, 60, 60, 64, 71, 77, 81, 84, 86, 87, 99, 108, 128, 154, 182, 198, 202, 231, 234, 236, 237, 243, 257, 278, 281, 283, 285, 306]}}, "density_of_states": {"bin_width_cm-1": 20, "percent_of_modes": [0, 2, 10, 17, 15, 9, 1, 1, 1, 5, 7, 8, 6, 6, 7, 5]}, "mean_frequency_cm-1": 153, "mean_frequency_by_element_cm-1": {"Ba": 83, "Cu": 109, "Cd": 97, "S": 222}, "debye_temperature_of_the_mean_frequency_K": 294, "widest_gap_cm-1": 23, "branch_groups": [{"branches": 18, "range_cm-1": [0, 131], "kinetic_energy_percent": {"Ba": 32, "Cd": 29, "Cu": 27, "S": 12}}, {"branches": 15, "range_cm-1": [154, 306], "kinetic_energy_percent": {"S": 86}}], "zero_point_energy_meV_per_atom": 28.5, "vibrational_free_energy_meV_per_atom": {"50 K": 27, "100 K": 22, "200 K": -1, "298 K": -36, "600 K": -184, "1000 K": -440}, "vibrational_entropy_J_per_K_mol_atoms": {"50 K": 6.1, "100 K": 15.2, "200 K": 28.9, "298 K": 38.0, "600 K": 54.9, "1000 K": 67.5}, "isochoric_heat_capacity_J_per_K_mol_atoms": {"50 K": 9.7, "100 K": 16.7, "200 K": 22.0, "298 K": 23.5, "600 K": 24.6, "1000 K": 24.8}, "isochoric_specific_heat_at_298_K_J_per_g_K": 0.329, "mean_on_site_force_constant_N_per_m": {"Ba": 65, "Cu": 60, "Cd": 89, "S": 102}, "rms_displacement_along_one_axis_at_298_K_Å": {"Ba": 0.109, "Cu": 0.138, "Cd": 0.124, "S": 0.111}, "rms_displacement_along_one_axis_at_0_K_Å": {"Ba": 0.041, "Cu": 0.056, "Cd": 0.046, "S": 0.055}, "rms_displacement_by_axis_at_298_K_Å": {"Ba": {"a": 0.107, "b": 0.093, "c": 0.125}, "Cu": {"a": 0.159, "b": 0.123, "c": 0.139}, "Cd": {"a": 0.11, "b": 0.113, "c": 0.146}, "S": {"a": 0.117, "b": 0.102, "c": 0.112}}}, "ground_state": {"method": "r²SCAN", "program": "dft", "energy_above_hull_meV_per_atom": 9, "magnetic_order": "none"}, "notes_on_the_results": {"notes": ["The zone's boundary is listed only where a wave doubles the cell. The softest mode there has 43% of its kinetic energy on Ba, 39% on Cd and 17% on S, and moves the atoms mostly along a."]}, "run_times": {"this_property": ["r²SCAN single point (11 atoms, 128 k-points): 29 s on 4 vCPUs (AMD EPYC).", "r²SCAN single point, 96 runs: from 11 s (11 atoms, 128 k-points) to 32 s (22 atoms, 64 k-points) on 16 vCPUs (AMD EPYC), summing to 35 min.", "r²SCAN DFPT permittivity and Born charges with their ground state (11 atoms, 108 k-points, further k-points of its own for the field's response): 46 s on 16 vCPUs (AMD EPYC).", "phonopy, phonon spectrum and thermal properties from given force constants (11 atoms): 4 s on 4 vCPUs (AMD EPYC).", "phonopy, phonon density of states from given force constants (11 atoms): 2 s on 4 vCPUs (AMD EPYC).", "phonopy, phonon dispersion from given force constants (11 atoms): 1 s on 4 vCPUs (AMD EPYC).", "Together these used 9.6 vCPU-hours."]}}